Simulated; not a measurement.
{"film": "amorphous In–Ga–Zn oxide (In:Ga:Zn = 3:1:1)", "defect": "an oxygen vacancy", "method": "Plane-wave PAW DFT in VASP 6.6.1, with the potentials In_d, Ga_d_GW, Zn, O and H, at 450 eV, in a periodic amorphous cell of about 72 metal atoms, made self-consistent at the one k-point (¼, ¼, ¼). Each run begins with a rough one in PBEsol, which in a charged cell gives a BRMIX warning, as it starts from neutral atoms. Every run is a single point at a structure that r²SCAN relaxed in our DFT code, in a cell that a learned potential had quenched. A defect's structure is a minimum from a search about one site. It needn't be the lowest there, nor its charge the stable one. The cell has one defect for about 100 O, and a uniform background cancels any charge. Its O are matched to the perfect film's by the least movement, which also names any vacant site, and a distance from the defect is from the nearest of that site and its H. r²SCAN and LAK are meta-GGAs, and HSE06 is a screened hybrid. A shift is a core electron's binding energy, as XPS sees it, less its element's mean in the perfect cell. An initial-state shift has no hole, and is that of the depth of r²SCAN's 1s level, for the metals too. A shift with the hole comes from the cost in total energy of taking an electron from one atom's O 1s, In 3d, Ga 2p or Zn 2p shell and out of the cell, while the valence electrons relax, without spin, and the atoms and the other core electrons are held. That cost less the 1s level's depth is set against its mean over eight O, or two atoms of that metal, drawn at random from the perfect cell, and the difference is added to the initial-state shift. A defect's cell is aligned with the perfect one on the levels of the half of the atoms that lie furthest from the defect. The atoms described are any hydroxyl's O, the nearest metal to any H on metal and, where electrons are trapped, the nearby metal or pair of metals whose spheres gain most s electrons in r²SCAN. Beside an H, those must also match the metals that hold the electrons in our DFT code. If that leaves no O or no metal, the most changed one is added, which is that within 4 Å whose 1s level the defect moves most, up or down. In, Ga and Zn count as bonded to O within 2.65, 2.35 and 2.5 Å, and to H within 2.45, 2.2 and 2.25, and H to O within 1.3.", "film's_making": "The film is modelled by 8 cubic, periodic and stoichiometric cells of 168 atoms, with no surface and no hydrogen of their own. A learned potential cooled each from a melt, at 10 K/ps from 1,900 to 700 K, at no pressure. r²SCAN relaxed the cells to zero pressure, though a cube keeps a shear stress of about 1 GPa, and aged them: it put a vacancy (neutral, and +2) or a proton at each O, or a hydride beside each metal atom, relaxed, undid that and relaxed again, and kept any form that was over 0.04 eV lower with no O–O or metal–metal bond. A wider search can still find lower ones. A sputtered or ALD film isn't made so, and its structure may differ.", "known_errors": "An initial-state shift can have the wrong sign beside a defect: in our first 450 or so defects, r²SCAN's hole added 0.4 to 1.0 eV at a hydroxyl, and took 0.3 to 1.0 eV from a metal with trapped electrons, 0.2 ± 0.1 from a hydride's metal and 0.1 ± 0.2 from an O beside a vacancy. Beside a charged defect that was alone, with no free carriers, the shifts would be roughly 0.2 eV higher for each positive charge and lower for each negative one, which can be 100% of them, and that isn't added. The few drawn atoms leave the zero of the shifts with a hole unsure by about 0.04 eV, or 8% of a shift of 0.5 eV. In five defects' cells, a cutoff of 600 eV or four k-points moved r²SCAN's shifts by at most 0.01 eV, or 2% of their mean size. Between gases, such shifts were within about 5% of those of PySCF with all electrons, though each metal had only two or three gases. No larger cell was tried, and no second code has repeated a film.", "lab_check": "Against hydroxyls' measured O 1s shifts in eight crystalline hydroxides and oxyhydroxides, r²SCAN's were 14% (0.16 eV) off on average, mostly too small, which passes our bar of 25%. LAK's and HSE06's were 12% off. In amorphous InGaZnO₄, ZnGa₂O₄ and ZnAl₂O₄, seven separations of O 1s from a metal's line, less the same in that metal's own oxide, were 92% (0.23 eV) off in r²SCAN, which misses that bar, though the sources themselves scatter by 0.1 to 0.3 eV. The shifts of metal–metal bonds in GaSe and InSe had the right sign and were 33% too small, but are too few for a test. No shift at a vacancy or a hydride was checked.", "series": "XPS shifts: oxygen vacancies in amorphous In–Ga–Zn oxide (In:Ga:Zn = 3:1:1)", "cell": {"name": "cell 7, site 113", "atoms_with_no_defect": "In42 Ga14 Zn14 O98", "side_Å": 12.91, "film's_density_g/cm³": 6.27}, "charge": "+2", "metals_about_the_vacant_site_in_the_perfect_film": "In2Ga", "atoms_within_4_Å_of_the_defect_or_described_below,_by_their_numbers_in_this_cell,_xyz_in_Å": "the vacant site: 0.00 0.00 0.00; O 160: 0.40 1.21 -1.27; Ga 48: 1.13 -0.48 -1.31; In 36: -1.07 1.71 0.07; O 135: 1.00 -1.78 0.07; O 87: -0.41 1.02 2.03; In 2: 0.57 -0.99 2.21; O 121: -1.84 -1.94 -0.93; O 100: 2.33 0.39 2.03; O 117: 2.90 -0.08 -1.14; O 132: -1.00 -2.37 1.79; O 75: 0.58 -1.60 -2.75; In 6: 1.39 2.30 2.01; O 155: 0.20 3.38 0.46; O 109: -3.03 1.61 0.31; Ga 52: -1.36 -1.76 -2.72; Zn 61: -2.72 -1.64 1.50; In 38: -0.53 -3.51 0.00; In 9: 1.57 3.23 -1.35; In 3: 2.95 -2.43 0.70; O 159: 2.89 2.71 0.46; O 79: -2.88 -0.19 2.77", "about_this_form": ["The film doesn't go back once this defect is undone, so its changes include a lasting rearrangement."], "atoms": [{"line": "O 1s of atom 135", "is": "the most changed O within 4 Å", "neighbours_(and_how_many_O_each_metal_has)": "Ga at 1.90 Å (4 O), In at 2.15 Å (5 O), In at 2.32 Å (6 O), In at 2.32 Å (6 O)", "from_the_defect_Å": 2.04, "in_the_perfect_film": "In at 2.06 Å (5 O), In at 2.12 Å (6 O), In at 2.17 Å (7 O)", "moved_from_there_Å": 1.01, "initial-state_shift_in_r²SCAN_eV": 0.77, "of_which_the_change_from_the_perfect_film_eV": 0.95, "shift_with_the_hole_eV": {"r²SCAN": 0.68, "LAK": 0.71, "HSE06": 0.72}}, {"line": "In 3d of atom 9", "is": "the most changed metal within 4 Å", "neighbours": "O at 2.09, 2.26, 2.27, 2.29, 2.31 and 2.34 Å; nearest metal Ga at 3.08 Å", "from_the_defect_Å": 3.84, "in_the_perfect_film": "O at 2.09, 2.18, 2.24, 2.25, 2.30 and 2.35 Å; nearest metal Ga at 3.05 Å", "moved_from_there_Å": 0.19, "initial-state_shift_in_r²SCAN_eV": 0.92, "of_which_the_change_from_the_perfect_film_eV": 0.47, "shift_with_the_hole_eV": {"r²SCAN": 0.87, "LAK": 0.91, "HSE06": 0.91}}], "other_atoms_within_4_Å": {"columns": "the atom (and its neighbours), its distance from the defect in Å, its initial-state shift in r²SCAN, and the change in that from the perfect film, in eV", "rows": ["O 160 (In2Ga, was In2GaZn) 1.80 0.74 0.24", "Ga 48 (4 O) 1.80 0.55 0.37", "In 36 (4 O, was 5 O) 2.02 0.63 0.32", "O 87 (In3Ga, was In2Ga) 2.31 0.73 0.88", "In 2 (6 O) 2.49 0.35 0.04", "O 121 (InGa2) 2.83 0.13 0.47", "O 100 (In3Zn) 3.11 0.13 0.18", "O 117 (In2Ga) 3.12 0.15 0.07", "O 132 (In3Zn) 3.14 0.07 0.12", "O 75 (In2Ga2) 3.23 0.96 0.36", "In 6 (5 O) 3.36 0.64 0.33", "O 155 (In4) 3.41 0.89 0.19", "O 109 (In2Zn) 3.44 0.15 0.49", "Ga 52 (4 O) 3.51 0.21 0.25", "Zn 61 (3 O, was 4 O) 3.52 0.65 0.32", "In 38 (6 O) 3.55 0.06 0.39", "In 3 (5 O) 3.89 0.38 0.23", "O 159 (In3Ga) 3.99 0.57 0.06", "O 79 (InGaZn2) 4.00 0.59 0.39"]}, "initial-state_shifts_in_r²SCAN_of_the_cell's_97_O": {"mean_change_from_the_perfect_film_of_the_12_within_4_Å_eV": 0.37, "greatest_eV": {"here": 0.96, "at_the_same_sites_in_the_perfect_film": 0.7}, "number_over_+0.8_eV": {"here": 5, "at_the_same_sites_in_the_perfect_film": 0}}, "rough_addition_to_the_shifts_beside_the_defect_if_it_were_alone,_with_no_background_or_free_carriers,_as_a_point_charge_in_the_film's_calculated_static_permittivity_eV": 0.37, "mean_seconds_for_one_hole_on_16_vCPUs,_with_the_last_two_starting_from_r²SCAN's_orbitals": {"the start in PBEsol": 152, "r²SCAN": 247, "LAK": 321, "HSE06": 2020}, "run_times": ["r²SCAN ground state, with core levels and field gradients, in VASP, 2 runs (167 to 168 atoms): 599 to 625 s each on 16 vCPUs (Intel Xeon).", "single points with a core hole in r²SCAN, then LAK, then HSE06, in VASP, 2 runs (167 atoms): 2,685 to 2,797 s each on 16 vCPUs (AMD EPYC).", "LAK ground state, with core levels and field gradients, in VASP (167 atoms): 542 s on 16 vCPUs (AMD EPYC).", "HSE06 ground state, with core levels and field gradients, in VASP (167 atoms): 2,321 s on 16 vCPUs (AMD EPYC)."]}